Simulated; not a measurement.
{"series": "Core levels of the products of the adsorption of compounds of Hf on bare Mo(110)", "what_changes": "the ligands", "about": "These values are gathered from the members' own records, and the series may have further members that aren't given here. A pair of members is compared in the methods that have both. The methods disagree on it if two put it in opposite orders, each by more than any stated margin, and it's otherwise too close to tell if one is within that margin. Signs are counted likewise. A percentage is null where the mean size is within the margin. Agreement between methods doesn't show that they're right.", "quantities": [{"quantity": "Hf 4f7/2 binding energy from the Fermi level, in eV", "methods_and_checks": ["Plane-wave PAW DFT in VASP 6.6.1, as the difference of total energies with and without a core hole, corrected on a surface for the hole's periodic images. Each functional takes the same structure, which r²SCAN+rVV10 in our DFT code relaxed, mostly from a learned potential's proposal. Each element's binding energies are tied to one measured line, so the functionals' agreement on their size shows little, and it's their changes between members that test them. The runs have a frozen core, and on our test molecules r²SCAN's 2p shifts of Al, Si, P and S were on average 6 to 7% larger than all-electron PySCF's, by up to 0.6 eV, and some metals' were off by as large a share or more. A small shift whose initial- and final-state parts nearly cancel can be off by a larger one. A member with unlike atoms of an element gives the sort that its note names. Unless the quantity names an element, that atom can be of another element from one member to the next, as the one that binds comes first. Outside metals each face has its own zero, its vacuum level, so a change of binding energy between faces includes that of their potentials, and spectra wouldn't show it as it stands. Members can differ in their site and coverage, and their own records have the known errors."], "members": [{"member": "HfCp2Cl2", "note": "4f7/2 of Hf in C10H9ClHf, bonded to 10 C and Cl, and to 3 Mo of the surface; its sort is unchecked against measurements", "r²SCAN": 15.49, "RPBE": 15.41, "PBEsol": 15.35}, {"member": "HfCp2Me2", "note": "4f7/2 of Hf in C11H13Hf, bonded to H and 11 C, and to 3 Mo of the surface; its sort is unchecked against measurements", "r²SCAN": 15.45, "RPBE": 15.33, "PBEsol": 15.25}, {"member": "Hf(MeCp)2Me(OMe)", "note": "4f7/2 of Hf in C14H20HfO, bonded to O, H and 7 C, and to Mo of the surface; its sort is unchecked against measurements", "r²SCAN": 15.35, "RPBE": 15.24, "PBEsol": 15.15}], "agreement": {"margin": 0.1, "all methods": {"on_each_member's_sign": {"agree": 3, "disagree": 0}, "on_each_pair's_order": {"agree": 1, "disagree": 0, "too_close_to_tell": 2}}, "RPBE against r²SCAN": {"on_each_member's_sign": {"agree": 3, "disagree": 0}, "on_each_pair's_order": {"agree": 1, "disagree": 0, "too_close_to_tell": 2}, "mean_difference": -0.103, "mean_absolute_difference_as_percent_of_the_mean_size": 0.7, "mean_absolute_difference_in_changes_between_members_as_percent_of_their_mean_size": null}, "PBEsol against r²SCAN": {"on_each_member's_sign": {"agree": 3, "disagree": 0}, "on_each_pair's_order": {"agree": 1, "disagree": 0, "too_close_to_tell": 2}, "mean_difference": -0.18, "mean_absolute_difference_as_percent_of_the_mean_size": 1.2, "mean_absolute_difference_in_changes_between_members_as_percent_of_their_mean_size": null}}}, {"quantity": "shift of the named atom's line from the free molecule's, in eV", "methods_and_checks": ["Plane-wave PAW DFT in VASP 6.6.1, as the difference of total energies with and without a core hole, corrected on a surface for the hole's periodic images. Each functional takes the same structure, which r²SCAN+rVV10 in our DFT code relaxed, mostly from a learned potential's proposal. Each element's binding energies are tied to one measured line, so the functionals' agreement on their size shows little, and it's their changes between members that test them. The runs have a frozen core, and on our test molecules r²SCAN's 2p shifts of Al, Si, P and S were on average 6 to 7% larger than all-electron PySCF's, by up to 0.6 eV, and some metals' were off by as large a share or more. A small shift whose initial- and final-state parts nearly cancel can be off by a larger one. A member with unlike atoms of an element gives the sort that its note names. Unless the quantity names an element, that atom can be of another element from one member to the next, as the one that binds comes first. Outside metals each face has its own zero, its vacuum level, so a change of binding energy between faces includes that of their potentials, and spectra wouldn't show it as it stands. Members can differ in their site and coverage, and their own records have the known errors."], "members": [{"member": "HfCp2Cl2", "note": "4f7/2 of Hf in C10H9ClHf, bonded to 10 C and Cl, and to 3 Mo of the surface; counted from free HfCp2Cl2's Hf bonded to 2 Cl and 10 C; its sort is unchecked against measurements", "r²SCAN": -2.08, "RPBE": -2.09, "PBEsol": -1.86}, {"member": "HfCp2Me2", "note": "4f7/2 of Hf in C11H13Hf, bonded to H and 11 C, and to 3 Mo of the surface; counted from free HfCp2Me2's Hf bonded to 12 C; its sort is unchecked against measurements", "r²SCAN": -0.87, "RPBE": -1.01, "PBEsol": -0.8}, {"member": "Hf(MeCp)2Me(OMe)", "note": "4f7/2 of Hf in C14H20HfO, bonded to O, H and 7 C, and to Mo of the surface; counted from free Hf(MeCp)2Me(OMe)'s Hf bonded to O and 11 C; its sort is unchecked against measurements", "r²SCAN": -0.84, "RPBE": -0.93, "PBEsol": -0.73}], "agreement": {"margin": 0.1, "all methods": {"on_each_member's_sign": {"agree": 3, "disagree": 0}, "on_each_pair's_order": {"agree": 2, "disagree": 0, "too_close_to_tell": 1}}, "RPBE against r²SCAN": {"on_each_member's_sign": {"agree": 3, "disagree": 0}, "on_each_pair's_order": {"agree": 2, "disagree": 0, "too_close_to_tell": 1}, "mean_difference": -0.08, "mean_absolute_difference_as_percent_of_the_mean_size": 6.3, "mean_absolute_difference_in_changes_between_members_as_percent_of_their_mean_size": 10.5}, "PBEsol against r²SCAN": {"on_each_member's_sign": {"agree": 3, "disagree": 0}, "on_each_pair's_order": {"agree": 2, "disagree": 0, "too_close_to_tell": 1}, "mean_difference": 0.133, "mean_absolute_difference_as_percent_of_the_mean_size": 10.6, "mean_absolute_difference_in_changes_between_members_as_percent_of_their_mean_size": 12.1}}}, {"quantity": "C 1s binding energy from the Fermi level, in eV", "methods_and_checks": ["Plane-wave PAW DFT in VASP 6.6.1, as the difference of total energies with and without a core hole, corrected on a surface for the hole's periodic images. Each functional takes the same structure, which r²SCAN+rVV10 in our DFT code relaxed, mostly from a learned potential's proposal. Each element's binding energies are tied to one measured line, so the functionals' agreement on their size shows little, and it's their changes between members that test them. The runs have a frozen core, and on our test molecules r²SCAN's 2p shifts of Al, Si, P and S were on average 6 to 7% larger than all-electron PySCF's, by up to 0.6 eV, and some metals' were off by as large a share or more. A small shift whose initial- and final-state parts nearly cancel can be off by a larger one. A member with unlike atoms of an element gives the sort that its note names. Unless the quantity names an element, that atom can be of another element from one member to the next, as the one that binds comes first. Outside metals each face has its own zero, its vacuum level, so a change of binding energy between faces includes that of their potentials, and spectra wouldn't show it as it stands. Members can differ in their site and coverage, and their own records have the known errors."], "members": [{"member": "HfCp2Cl2", "note": "1s of C in C10H9ClHf, bonded to 2 C and Hf, and to 2 Mo of the surface; its sort is unchecked against measurements", "r²SCAN": 284.17, "RPBE": 284.2, "PBEsol": 284.36}, {"member": "HfCp2Me2", "note": "1s of C in CH3, bonded to 3 H, and to 3 Mo of the surface; its sort is unchecked against measurements", "r²SCAN": 284.29, "RPBE": 284.34, "PBEsol": 284.39}, {"member": "Hf(MeCp)2Me(OMe)", "note": "1s of C in C14H20HfO, bonded to H and 2 C, and to 2 Mo of the surface; its sort is unchecked against measurements", "r²SCAN": 284.1, "RPBE": 284.16, "PBEsol": 284.27}], "agreement": {"margin": 0.1, "all methods": {"on_each_member's_sign": {"agree": 3, "disagree": 0}, "on_each_pair's_order": {"agree": 1, "disagree": 0, "too_close_to_tell": 2}}, "RPBE against r²SCAN": {"on_each_member's_sign": {"agree": 3, "disagree": 0}, "on_each_pair's_order": {"agree": 2, "disagree": 0, "too_close_to_tell": 1}, "mean_difference": 0.0467, "mean_absolute_difference_as_percent_of_the_mean_size": 0.0, "mean_absolute_difference_in_changes_between_members_as_percent_of_their_mean_size": 15.8}, "PBEsol against r²SCAN": {"on_each_member's_sign": {"agree": 3, "disagree": 0}, "on_each_pair's_order": {"agree": 1, "disagree": 0, "too_close_to_tell": 2}, "mean_difference": 0.153, "mean_absolute_difference_as_percent_of_the_mean_size": 0.1, "mean_absolute_difference_in_changes_between_members_as_percent_of_their_mean_size": 47.4}}}, {"quantity": "shift from the substrate's own line, of a surface atom that the species has changed, in eV", "methods_and_checks": ["Plane-wave PAW DFT in VASP 6.6.1, as the difference of total energies with and without a core hole, corrected on a surface for the hole's periodic images. Each functional takes the same structure, which r²SCAN+rVV10 in our DFT code relaxed, mostly from a learned potential's proposal. Each element's binding energies are tied to one measured line, so the functionals' agreement on their size shows little, and it's their changes between members that test them. The runs have a frozen core, and on our test molecules r²SCAN's 2p shifts of Al, Si, P and S were on average 6 to 7% larger than all-electron PySCF's, by up to 0.6 eV, and some metals' were off by as large a share or more. A small shift whose initial- and final-state parts nearly cancel can be off by a larger one. A member with unlike atoms of an element gives the sort that its note names. Unless the quantity names an element, that atom can be of another element from one member to the next, as the one that binds comes first. Outside metals each face has its own zero, its vacuum level, so a change of binding energy between faces includes that of their potentials, and spectra wouldn't show it as it stands. Members can differ in their site and coverage, and their own records have the known errors."], "members": [{"member": "HfCp2Cl2", "note": "3d5/2 of surface Mo bonded to H and 10 Mo, and to C and Hf of the species; its sort is unchecked against measurements", "r²SCAN": -0.11, "RPBE": -0.12, "PBEsol": -0.12}, {"member": "HfCp2Me2", "note": "3d5/2 of surface Mo bonded to 10 Mo, and to C of the species; its sort is unchecked against measurements", "r²SCAN": -0.16, "RPBE": -0.17, "PBEsol": -0.17}, {"member": "Hf(MeCp)2Me(OMe)", "note": "3d5/2 of surface Mo bonded to 10 Mo, and to 2 C of the species; its sort is unchecked against measurements", "r²SCAN": -0.2, "RPBE": -0.21, "PBEsol": -0.2}], "agreement": {"margin": 0.1, "all methods": {"on_each_member's_sign": {"agree": 3, "disagree": 0}, "on_each_pair's_order": {"agree": 0, "disagree": 0, "too_close_to_tell": 3}}, "RPBE against r²SCAN": {"on_each_member's_sign": {"agree": 3, "disagree": 0}, "on_each_pair's_order": {"agree": 0, "disagree": 0, "too_close_to_tell": 3}, "mean_difference": -0.01, "mean_absolute_difference_as_percent_of_the_mean_size": 6.4, "mean_absolute_difference_in_changes_between_members_as_percent_of_their_mean_size": null}, "PBEsol against r²SCAN": {"on_each_member's_sign": {"agree": 3, "disagree": 0}, "on_each_pair's_order": {"agree": 0, "disagree": 0, "too_close_to_tell": 3}, "mean_difference": -0.00667, "mean_absolute_difference_as_percent_of_the_mean_size": 4.3, "mean_absolute_difference_in_changes_between_members_as_percent_of_their_mean_size": null}}}]}